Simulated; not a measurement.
{"formula": "Pd4PtAu5", "space_group": "P-1", "property": "Bader charges", "method": {"name": "r²SCAN, with Bader's analysis of the density", "program": "our DFT code", "known_error": "In our tests on over 100 crystals, our DFT code's and VASP's mean charges of an element differed by 0.01 e in the median, and by about 0.3 e at most, in perchlorates, where our DFT code's match a calculation with all the electrons."}, "notes": ["Sites are numbered by element in the order of the structure's list, and are given only where an element's atoms differ by 0.05 e or more.", "A Bader charge is not an oxidation state: in a salt it's usually smaller, and in an alloy it also counts how the atoms share the space.", "Our own script averages the atoms' charges, and gives any maximum of the density on a bond between two like atoms of a non-metal or metalloid to those atoms.", "Electrons between the atoms, as in an electride, count as an atom's unless the density has a maximum there.", "The values leave out spin–orbit coupling."], "structure": {"cell": {"a": 4.913, "b": 5.68, "c": 6.352, "alpha": 77.11, "beta": 75.05, "gamma": 73.37}, "sites": [["Pd", "2i", 0.201, 0.298, 0.5996], ["Pd", "2i", 0.4028, 0.0981, 0.197], ["Pt", "1a", 0, 0, 0], ["Au", "1c", 0, 0.5, 0], ["Au", "2i", 0.2004, 0.8034, 0.6026], ["Au", "2i", 0.3933, 0.6039, 0.2036]], "relaxed_in": "r²SCAN", "starting_structure": "a calculated one from the Alexandria database"}, "values": {"mean_charges_e": {"Pd": 0.09, "Pt": -0.14, "Au": -0.04}, "charges_of_unlike_sites_e": {"Au1": -0.01, "Au2": -0.06, "Au3": -0.04}, "mean_basin_volumes_Å3": {"Pd": 15.0, "Pt": 17.1, "Au": 17.0}}, "ground_state": {"method": "r²SCAN", "program": "our DFT code", "energy_above_hull_meV_per_atom": 30, "magnetic_order": "none"}, "run_times": {"this_property": ["Our DFT code, r²SCAN single point with Bader charges (10 atoms, 560 k-points): 25 s on 16 vCPUs (AMD EPYC)."]}}